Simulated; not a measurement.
{"formula": "Ba8HfTi7O24", "space_group": "I4mm", "property": "Pockels effect", "method": {"name": "r²SCAN perturbation theory for χ⁽²⁾, the Raman tensors, the Born charges and the vibrations at Γ, in a clamped cell at 0 K and at low optical frequency", "program": "The DFT code, with our own scripts for combining those by Veithen, Gonze and Ghosez's formula", "known_error": "In our tests of χ⁽²⁾, from which the electrons' part follows, on 17 crystals with gaps over 1.5 eV in r²SCAN, a main entry was typically 15% from the one measured with infrared light and at worst 3 times it, in NaNO₂, and small entries were far rougher."}, "notes": ["The electrons' response keeps r²SCAN's own gap, which is about 2.3 eV on its k-mesh, though a mesh can miss the band edges. The electrons' part of r doesn't rest on the vibrations, and is given for its own best directions.", "But for a few atoms, the crystal's cell is nearly 8 copies of a smaller one. The smaller cell's bands and phonon branches are folded into this one's zone, so a gap may be direct, or a state or mode lie at Γ, only by that folding.", "The values leave out spin–orbit coupling.", "The remaining notes are on the crystal's structure and ground state.", "The gap in r²SCAN is typically 20 to 30% too narrow, by our tests."], "values": {"largest_r_pm_per_V": null, "largest_n3r_pm_per_V": null, "largest_n3r_over_the_permittivity_along_the_field_pm_per_V": null, "largest_electrons_part_pm_per_V": 1.73, "refractive_indices_for_light_polarised": {"across c": 2.352, "along c": 2.239}}, "structure": {"cell": {"a": 8.004, "c": 16.408}, "sites": [["Ba", "8c", 0.2456, 0.2456, 0], ["Ba", "8c", 0.2483, 0.2483, 0.2525], ["Hf", "2a", 0, 0, 0.6262], ["Ti", "2a", 0, 0, 0.1311], ["Ti", "2a", 0, 0, 0.3797], ["Ti", "2a", 0, 0, 0.877], ["Ti", "4b", 0, 0.5, 0.1319], ["Ti", "4b", 0, 0.5, 0.3809], ["O", "2a", 0, 0, 0.2435], ["O", "2a", 0, 0, 0.4927], ["O", "2a", 0, 0, 0.7496], ["O", "2a", 0, 0, 0.9913], ["O", "4b", 0, 0.5, 0.2432], ["O", "4b", 0, 0.5, 0.4914], ["O", "8d", 0.2488, 0, 0.3715], ["O", "8d", 0.2488, 0, 0.1221], ["O", "8d", 0.2513, 0, 0.8718], ["O", "8d", 0.2582, 0, 0.6202]], "relaxed_in": "r²SCAN", "starting_structure": "an ordered model of a disordered alloy, made by putting other elements into a structure from the Materials Project or the Crystallography Open Database and relaxing it with the learned potential PET-OMat"}, "ground_state": {"method": "r²SCAN", "program": "dft", "energy_above_hull_meV_per_atom": 6, "magnetic_order": "none"}, "notes_on_the_results": {"notes": ["No r is given. A vibration at Γ is imaginary, at 179i cm⁻¹, so in r²SCAN the crystal would distort, unless zero-point motion or heat holds it. The ions' response is given only at a minimum. That vibration's kinetic energy is 52% Ti and 48% O. Moving the atoms along the vibration at 179i cm⁻¹ would lower the space group to Cm, or further, depending on how its components are combined."]}, "run_times": {"this_property": ["r²SCAN DFPT Raman tensors and χ⁽²⁾ with their ground state (40 atoms, 3×3×3 k-mesh, further k-points of its own for the field's response): 5.6 min on 16 vCPUs (AMD EPYC).", "r²SCAN DFPT Γ-point phonons, permittivity and Born charges with their ground state (40 atoms, 32 k-points, further k-points of its own for the field's response): 4.1 min on 16 vCPUs (AMD EPYC).", "Together these used 2.6 vCPU-hours."]}}